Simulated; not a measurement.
{"formula": "BaSrAg2", "space_group": "Fm-3m", "property": "plasma frequency and Fermi velocity", "method": {"name": "r²SCAN", "program": "The DFT code and BoltzTraP2 26.3.1", "known_error": "In our tests on 28 metals, its plasma frequencies missed the measured ones by 13% in the median and were mostly too high, most of all in the magnets Fe and FeSn, at 1.7 and 2.6 times the measured."}, "notes": ["BoltzTraP2 interpolated the bands from 72 irreducible k-points. The sums over the Fermi surface are at 300 K, without spin–orbit coupling. The plasma frequency is Drude's, unscreened. All electrons are taken to have one mean free path λ, which isn't calculated. Correlations that make electrons heavier are left out."], "structure": {"cell": {"a": 7.994}, "sites": [["Ba", "4a", 0, 0, 0], ["Sr", "4b", 0.5, 0.5, 0.5], ["Ag", "8c", 0.25, 0.25, 0.25]], "relaxed_in": "r²SCAN", "starting_structure": "a calculated one from the Alexandria database"}, "values": {"plasma_frequency_eV": 4.31, "rms_fermi_velocity_1e5_m_per_s": 5.35, "resistivity_times_mean_free_path_1e-16_ohm_m2": 14.6}, "ground_state": {"method": "r²SCAN", "program": "dft", "energy_above_hull_meV_per_atom": 54, "magnetic_order": "none"}, "notes_on_the_results": {"notes": ["On their own k-mesh, these sums have 0.79 states per eV and atom at the Fermi level.", "The remaining notes are on the crystal's structure and ground state.", "Another structure of this formula, one from Alexandria in space group Amm2, lies 45 meV per atom below the crystal."]}, "run_times": {"this_property": ["r²SCAN single point with band energies, 3 runs (4 atoms, 7×7×7 k-mesh): from 8 s (bands at 29 k-points) to 20 s (bands at 320 k-points) on 4 vCPUs (Intel Xeon), summing to 39 s.", "BoltzTraP2, band interpolation and Boltzmann transport, 2 runs (4 atoms, 3 bands): 6 s (29 irreducible k-points) and 7 s (72 irreducible k-points) on 4 vCPUs (AMD EPYC).", "Together these used 3.5 vCPU-minutes."]}}